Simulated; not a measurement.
{"formula": "Cs2K4Mg2O5", "space_group": "C2/m", "property": "effective masses", "method": {"name": "r²SCAN without spin–orbit coupling or phonons, as the bare bands' conductivity masses, averaged over each edge's carriers at 300 K", "program": "The DFT code and BoltzTraP2 26.3.1", "known_error": "We have no test on bands as narrow as its holes', whose masses depend strongly on the functional, and whose real carriers often hop as small polarons, while in our tests the electrons' masses of 12 semiconductors were 8% off HSE06's."}, "notes": ["A carrier's mass is the harmonic mean over directions.", "The distance to the next band is the least at one k-point, among the states within 0.1 eV of the edge.", "A density-of-states mass gives the effective density of states at 300 K, and can lie under the conductivity mass where a band isn't parabolic.", "Coordinates of k are in the reciprocal axes of the conventional cell.", "The remaining notes are on the crystal's structure and ground state.", "The gap in r²SCAN is typically 20 to 30% too narrow, by our tests."], "values": {"electron_mass_mₑ": 0.45, "electron_masses_by_direction_mₑ": {"at 2° from [10−1]": 0.39, "at 2° from [101]": 0.45, "along b": 0.51}, "electron_density_of_states_mass_mₑ": 0.44, "effective_density_of_conduction_states_at_300_K_per_cm3": 7.3e+18, "conduction_bottom_at": "Γ", "distance_to_the_next_conduction_band_eV": 1.79, "hole_mass_mₑ": 20, "hole_masses_by_direction_mₑ": {"at 9° from a": 16, "along b": 18, "at 9° from the normal to the ab plane": 29}, "hole_density_of_states_mass_mₑ": 15, "effective_density_of_valence_states_at_300_K_per_cm3": 1.5e+21, "valence_top_at": "near k = (0.2, 0.01, 0.24)", "distance_to_the_next_valence_band_eV": 0.0}, "structure": {"cell": {"a": 6.942, "b": 11.689, "c": 6.93, "beta": 91.21}, "sites": [["Cs", "4i", 0.3262, 0, 0.3099], ["K", "4g", 0, 0.2362, 0], ["K", "4h", 0, 0.2295, 0.5], ["Mg", "4i", 0.1983, 0, 0.8155], ["O", "2a", 0, 0, 0], ["O", "8j", 0.205, 0.3585, 0.2729]], "relaxed_in": "r²SCAN", "starting_structure": "a calculated one from the Open Quantum Materials Database"}, "ground_state": {"method": "r²SCAN", "program": "dft", "energy_above_hull_meV_per_atom": 63, "magnetic_order": "none"}, "run_times": {"this_property": ["r²SCAN single point with band energies, 5 runs (13 atoms, 32 k-points): from 9 s (bands at 55 k-points) to 21 s (bands at 320 k-points) on 16 vCPUs (Intel Xeon), summing to 75 s.", "r²SCAN single point with band energies, 2 runs (13 atoms, 32 k-points): 6 s (bands at 1 k-point) and 18 s (bands at 42 k-points) on 4 vCPUs (Intel Xeon).", "BoltzTraP2, band interpolation and Boltzmann transport (13 atoms, 10 bands, 361 irreducible k-points): 18 s on 4 vCPUs (Intel Xeon).", "Together these used 23 vCPU-minutes."]}}